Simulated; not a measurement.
{"formula": "VFePt2", "space_group": "P4/mmm", "property": "Bader charges", "method": {"name": "r²SCAN, with Bader's analysis of the density", "program": "our DFT code", "known_error": "In our tests on over 100 crystals, our DFT code's and VASP's mean charges of an element differed by 0.01 e in the median, and by about 0.3 e at most, in perchlorates, where our DFT code's match a calculation with all the electrons."}, "notes": ["A Bader charge is not an oxidation state: in a salt it's usually smaller, and in an alloy it also counts how the atoms share the space.", "Our own script averages the atoms' charges, and gives any maximum of the density on a bond between two like atoms of a non-metal or metalloid to those atoms.", "Electrons between the atoms, as in an electride, count as an atom's unless the density has a maximum there.", "The values leave out spin–orbit coupling.", "The remaining notes are on the crystal's structure and ground state.", "r²SCAN puts the magnetic metals Cr, Fe and Co too low in energy beside many of their compounds, so one that has been made can seem unstable, most of all where that element is among its competing phases.", "r²SCAN can give a metal moments that are too large, or that the real one lacks, and can choose the wrong order."], "caution": "The crystal's structure or ground state is in some doubt; see the notes after the results.", "structure": {"cell": {"a": 2.712, "c": 7.587}, "sites": [["V", "1a", 0, 0, 0], ["Fe", "1b", 0, 0, 0.5], ["Pt", "2h", 0.5, 0.5, 0.2464]], "relaxed_in": "r²SCAN", "starting_structure": "a calculated one from the Alexandria database"}, "values": {"mean_charges_e": {"V": 1.17, "Fe": 0.7, "Pt": -0.94}, "mean_basin_volumes_Å3": {"V": 9.4, "Fe": 10.5, "Pt": 18.0}}, "ground_state": {"method": "r²SCAN", "program": "our DFT code", "energy_above_hull_meV_per_atom": 59, "magnetic_order": "antiferromagnetic"}, "notes_on_the_results": {"notes": ["The remaining notes are on the crystal's structure and ground state.", "The crystal lies 59 meV per atom above another structure of this formula, one built by analogy with a form of VNiPt₂, in space group Pmmn."]}, "run_times": {"this_property": ["Our DFT code, r²SCAN single point with Bader charges (8 atoms, 1,944 k-points, spin-polarised): 40 s on 16 vCPUs (Intel Xeon)."]}}